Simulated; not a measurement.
{"formula": "Ca3Ga2P4", "space_group": "C2/c", "property": "point defect", "of": {"defect": "interstitial Ga"}, "method": {"name": "r²SCAN supercell at one k-point, searched from several starting structures in PBEsol, corrected for its size, and set against HSE06's band edges", "program": "VASP 6.6.1, with our DFT code for the band edges and the permittivity, and pydefect 0.10.1 for the correction", "known_error": "This sort of defect wasn't checked systematically, but donors' levels deeper than 0.1 eV were 0.4 eV from measured ones on average, and anion vacancies' 0.6 eV; formation energies were 0.5 eV off for Schottky and Frenkel pairs, nearly all in halides, and a like calculation of neutral oxygen vacancies was 0.8 eV off."}, "notes": ["Charges from +3 to −1 were calculated, in a supercell of 54 atoms whose images lie 9.9 Å apart. There, at one mean-value k-point, away from Γ, VASP relaxed eleven defect structures with PBEsol, and then, with r²SCAN, the best at each charge that the defect held. A relaxation stops, often at its first step in the second functional, once it is predicted to gain under 4 meV more in the first or 8 meV in the second, and that gain is counted. One that runs out of steps may have up to 50 meV left. The size correction (after Kumagai and Oba) uses a static permittivity of 15 to 24 by axis.", "The remaining notes are on the crystal's structure and ground state.", "The gap in r²SCAN is typically 20 to 30% too narrow, by our tests."], "caution": "Some of these results are doubtful; see the notes after them.", "values": {"host_band_gap_eV": 1.69, "stable_charges": null, "transition_levels": [{"charges": "+3/+2", "above_valence_band_eV": 0.33, "below_conduction_band_eV": 1.36}, {"charges": "+2/+1", "above_valence_band_eV": 0.44, "below_conduction_band_eV": 1.25}, {"charges": "+1/0", "above_valence_band_eV": null, "below_conduction_band_eV": null}], "formation_energy_with_fermi_level_at_valence_band_top_eV": {"+3": 0.86, "+2": 1.19, "+1": 1.62, "0": null}, "formation_energy_with_fermi_level_in_mid_gap_eV": 2.47, "growth_for_these_energies": {"favours_the_defect": "most", "chemical_potentials_from_elements_at_0_K_eV": {"Ga": -0.31}, "in_equilibrium_with": ["solid Ca₃GaP₃ (structure by analogy)", "solid CaGa₂P₂ from the Materials Project"]}, "opposite_growth": {"chemical_potentials_from_elements_at_0_K_eV": {"Ga": -0.46}, "in_equilibrium_with": ["solid GaP from the Materials Project", "solid Ca₅Ga₂P₆ (structure by analogy)"], "adds_to_formation_energy_eV": 0.15}, "unpaired_electrons": {"+3": 0, "+2": 1, "+1": 0, "0": 1}}, "structure": {"cell": {"a": 12.619, "b": 9.851, "c": 6.454, "beta": 91.02}, "sites": [["Ca", "4e", 0, 0.1004, 0.25], ["Ca", "8f", 0.1215, 0.3728, 0.9759], ["Ga", "8f", 0.2026, 0.1213, 0.5918], ["P", "8f", 0.1141, 0.3279, 0.4785], ["P", "8f", 0.1539, 0.088, 0.9382]], "relaxed_in": "r²SCAN", "starting_structure": "a calculated one from the Materials Project"}, "ground_state": {"method": "r²SCAN", "program": "our DFT code", "energy_above_hull_meV_per_atom": 0, "magnetic_order": "none"}, "notes_on_the_results": {"notes": ["Aligned by the mean electrostatic potential, HSE06's valence-band top lies 0.22 eV below r²SCAN's, and its conduction-band bottom 0.15 eV above r²SCAN's, whose gap is 1.31 eV with the supercell's settings. Unless it is said below, a deep level stays put while those edges move, so its depth changes by that edge's shift.", "At a charge of +3, it has 4 P at 2.39 to 2.45 Å. At a charge of +2, with one unpaired electron, it has 4 P at 2.45 to 2.54 Å and 1 Ca at 2.97 Å. At a charge of +1, it has 4 P at 2.55 to 2.63 Å, 2 Ca at 2.90 to 2.94 Å and 2 Ga at 3.00 Å. At a charge of −1, it has 4 P at 2.44 to 2.97 Å, 1 Ga at 2.67 Å and 3 Ca at 2.92 to 2.96 Å.", "From its element at 0 K, whatever else that would form, it costs 0.31 eV less.", "The following capture's numbers are only for information, and aren't settled, since the energy of one of its two charges isn't. At a charge of −1 the defect can capture a hole from the valence-band top, which frees 1.23 eV. The atoms then move, by 4.8 amu^½ Å in mass-weighted distance, and give 0.11 eV to phonons, so the emission peaks at 1.12 eV. Of that relaxation, 0.08 eV is the correction for the cell's size, mostly for the ions' polarisation beyond it. The motion and its forces are only those within the cell. They relax too little within the cell for the phonons' energy to be told from noise, but by a classical estimate the band is 0.18 eV wide at half its height at 300 K. As it came, that energy is 53 meV, for a Huang–Rhys factor of 2.0, which is only for information. The two states' parabolas cross 2.9 eV up, which is the classical barrier to capture without light. Any error in HSE06's gap passes into these energies. This capture is at the level (0/−1), 1.23 eV above the valence-band top and 0.46 eV below the conduction-band bottom. That isn't among the levels above, since the state at a charge of 0 misses being stable by 0.14 eV where it comes nearest. In that state, with one unpaired electron, it has 4 P at 2.55 to 2.63 Å, 2 Ca at 2.89 to 2.94 Å and 2 Ga at 3.00 Å.", "The charge 0 misses being stable by 0.14 eV. But its electron is taken to move with the conduction-band bottom from r²SCAN to HSE06, which adds 0.15 eV, while those at −1 aren't, in much the same structure. So it may be stable, and its energy and levels aren't settled. Whether a charge more negative than 0 is stable isn't known, since that turns on an energy that this method can't give.", "These numbers aren't settled, and are only for information. The charges that came out stable are +3, +2, +1 and −1. With the Fermi level at the valence-band top, the formation energy came out at 3.13 eV at a charge of 0 and 4.36 eV at −1. Counted from the valence-band top, the runs put the level (+1/−1) at 1.37 eV.", "The charge +2 is stable by only 0.05 eV, which is within this method's error, so it may not be stable at all. Each charge's spin was chosen in PBEsol, at a k-point that splits degenerate levels, so a higher one may be the true one. Only its likeliest places were calculated, so a lower one may have been missed. Only the nearest neighbours are listed, so longer bonds may be left out."]}, "run_times": {"this_property": ["Our DFT code, r²SCAN single point (18 atoms, 24 k-points): 9 s on 4 vCPUs (AMD EPYC).", "Our DFT code, HSE06 single point with band energies (18 atoms, 50 k-points, bands at 3 k-points): 3.1 min on 32 vCPUs (AMD EPYC).", "Our DFT code, r²SCAN single point with band energies (18 atoms, 50 k-points, bands at 4 k-points): 15 s on 4 vCPUs (AMD EPYC).", "Our DFT code, r²SCAN DFPT Γ-point phonons, permittivity and Born charges with their ground state (18 atoms, 72 k-points, further k-points of its own for the field's response): 3.2 min on 16 vCPUs (AMD EPYC).", "pydefect, finite-size charge corrections, 15 runs: 2 to 4 s each on 4 vCPUs (Intel Xeon), summing to 34 s.", "Its runs, timed or not, include those on the perfect crystal, and any on an element, but not those behind its hull of competing phases."]}}